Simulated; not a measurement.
{"formula": "C10H12Co2N2O10", "space_group": "P2_1/c", "property": "surface energy and band edges", "of": {"face": "(0 1 0)", "termination": "half a plane of H, with half a plane of CN at 0.91 Å, half a plane of CH at 1.82 Å, half a plane of CH at 2.07 Å, H at 2.49 Å, half a plane of CN at 2.98 Å, H at 3.19 Å, C at 3.41 Å, O at 3.59 Å, O at 3.73 Å, half a plane of H at 3.89 Å and C at 4.13 Å beneath it as cut"}, "method": {"name": "r²SCAN+rVV10 on a slab, with HSE06 for the band edges that are marked so", "program": "dft", "known_error": "Magnets with a gap are untested, and on ten faces of other crystals ionisation energies were on average 0.8 eV too low in r²SCAN and 0.4 eV off in HSE06, and up to 1.7 and 1.1 too low."}, "notes": ["The slab was started in the crystal's magnetic order, and no other was tried at the face.", "The moments are sizes, for each element's outermost atoms, however deep those lie. Each is within a sphere whose radius is about 0.4 of its atom's shortest bond, so a change in that bond at the face changes the value by that alone.", "The cut isn't flat, but goes round some atoms.", "The cut breaks 2.0 N–Co (2.16 Å) bonds per nm², for the two new faces together.", "The slab's atoms weren't shaken in DFT, so any distortion that orders the orbitals at the face may have been missed. In our tests with a U on six faces whose ions have a choice of orbitals, shaking lowered two surface energies, by 12 and 23%.", "The slab is bare and stoichiometric. A learned potential (PET-OMat) chose its cut and starting positions, from which r²SCAN+rVV10 relaxed it, with its middle held. A reconstruction may have been missed.", "The remaining notes are on the crystal's structure and ground state.", "Without a U, the gap in r²SCAN+rVV10 of a compound with moments on an open d shell can be several times too narrow.", "r²SCAN+rVV10 can choose the wrong magnetic order, or give one to a crystal that really has none."], "caution": "Some of these results are doubtful; see the notes after them.", "structure": {"cell": {"a": 6.803, "b": 13.994, "c": 9.857, "beta": 131.42}, "sites": [["N", "4e", 0.0997, 0.071, 0.4595], ["H", "4e", 0.0425, 0.5389, 0.5974], ["H", "4e", 0.2008, 0.089, 0.9057], ["H", "4e", 0.2574, 0.6389, 0.1758], ["H", "4e", 0.4361, 0.5118, 0.1052], ["H", "4e", 0.4267, 0.2105, 0.8058], ["H", "4e", 0.359, 0.7056, 0.4767], ["Co", "4e", 0.2649, 0.1885, 0.4222], ["C", "4e", 0.0481, 0.1049, 0.9109], ["C", "4e", 0.1411, 0.5766, 0.0968], ["C", "4e", 0.1842, 0.1564, 0.0884], ["C", "4e", 0.1556, 0.6647, 0.7547], ["C", "4e", 0.2405, 0.5064, 0.0571], ["O", "4e", 0.0942, 0.7471, 0.771], ["O", "4e", 0.1899, 0.1173, 0.2056], ["O", "4e", 0.2917, 0.2364, 0.1121], ["O", "4e", 0.3781, 0.6281, 0.8709], ["O", "4e", 0.4563, 0.194, 0.9155]], "relaxed_in": "r²SCAN+rVV10", "starting_structure": "a measured one from the Crystallography Open Database", "slab": {"atoms": 288, "thickness_A": 28.0, "surface_cell": {"a": 9.86, "b": 10.24, "gamma": 94.8}}}, "values": {"surface_energy_J_per_m2": 0.21, "ionisation_energy_eV": 5.04, "electron_affinity_eV": 3.48, "ionisation_energy_hse06_eV": 6.44, "electron_affinity_hse06_eV": 2.95, "gap_at_face_eV": 1.56, "tensile_surface_stress_averaged_over_directions_N_per_m": 0.1, "outer_atoms_move_out_from_slab_middle_A": {"H": 0.38}, "moment_within_spheres_of_topmost_atoms_μB": {"Co": 2.55}, "their_moment_within_spheres_in_the_crystal_μB": {"Co": 2.59}}, "ground_state": {"method": "r²SCAN+rVV10", "program": "dft", "energy_above_hull_meV_per_atom": 148, "magnetic_order": "antiferromagnetic"}, "notes_on_the_results": {"notes": ["Relaxing moves H atoms by up to 1.8 Å, so the values are of a face that has rearranged, and may no longer end as it was cut.", "The remaining notes are on the crystal's structure and ground state.", "Its volume ends 6% smaller than in the measured structure from which it began."]}, "run_times": {"this_property": ["The learned potential PET-OMat, first guess at the structure, which DFT may not use (144 atoms): 47 s on 4 vCPUs (AMD EPYC).", "The learned potential PET-OMat, screening and relaxations of candidate slabs, 2 runs: 19 s (at most 96 atoms) and 6.4 min (at most 200 atoms, 1 face) on 16 vCPUs (AMD EPYC).", "r²SCAN+rVV10 relaxation in a fixed cell, 2 runs (4 k-points, spin-polarised, cell with vacuum, 8 steps): 6.8 min (144 atoms) and 9.4 min (288 atoms) on 16 vCPUs (Intel Xeon).", "r²SCAN+rVV10 single point, 4 runs (spin-polarised): from 57 s (144 atoms, 12 k-points) to 9.8 min (288 atoms, 6 k-points, cell with vacuum) on 16 vCPUs (Intel Xeon), summing to 15 min.", "r²SCAN+rVV10 single point with band energies, 2 runs (6 k-points, spin-polarised): 56 s (144 atoms, bands at 1 k-point) and 5.7 min (288 atoms, bands at 14 k-points, cell with vacuum) on 16 vCPUs (Intel Xeon).", "HSE06 single point (144 atoms, 4 k-points, spin-polarised): 2.2 min on 32 vCPUs (AMD EPYC).", "HSE06 single point (144 atoms, 4 k-points, spin-polarised, cell with vacuum): 17 min on 16 vCPUs (Intel Xeon).", "Together these used 18 vCPU-hours."]}}